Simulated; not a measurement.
{"formula": "Ag2CuCl6", "space_group": "P2_1/c", "property": "relaxed structure and formation energy", "method": {"name": "r²SCAN+U+rVV10 (U = 3 eV on Cu)", "program": "dft", "known_error": "On oxides, oxysalts and halides of mono- and divalent Cu in our tests, each left out of the fit of its elements' energies, it missed measured formation enthalpies by 0.02 eV per atom on average. Its competing phases and elements may have used any of our builds. Put on one zero, their energies agreed within 0.13 meV per atom in nine of ten, but about one magnetic run in fifty ended in another state."}, "notes": ["The hull is built from a list of measured and predicted phases of these elements, in the same method. Most of those were relaxed by a learned potential and then loosely by DFT, which in a few left the potential's cell as it was.", "The energies of the metals with a U, and of O₂, F₂ and Cl₂, each have a shift that is fitted to measured formation enthalpies.", "A label such as Cl1 counts that element's sites, in the structure's order.", "The formation energy is relative to fcc Ag, Cu's fitted energy and Cl₂'s fitted energy.", "Our list of phases has no other structure of this formula, so none was compared.", "r²SCAN+U+rVV10 can choose the wrong magnetic order, or give one to a crystal that really has none."], "caution": "Some of these results are doubtful; see the notes after them.", "values": {"formation_energy_eV_per_atom": -0.577, "energy_above_hull_meV_per_atom": 1, "band_gap_eV": 0.0, "states_at_fermi_level_per_eV_per_atom": 0.05, "unenhanced_sommerfeld_coefficient_mJ_per_K2_per_mol_of_atoms": 0.13, "density_g_per_cm3": 4.04, "volume_Å3_per_atom": 22.46, "magnetic_order": "ferromagnetic", "kind_of_order_is_decided_in_this_method": false, "net_moment_μB_per_formula_unit": 1.0, "dimensions_of_bonding": 2, "is_polar": false, "nearest_neighbours_Å": {"Cu–Cl": 2.27, "Ag–Cl": 2.41}, "neighbours": {"Ag": "5 Cl (4 at 2.41 to 2.46 and 1 at 3.02 Å) [AgCl₅ square pyramid; 1 more Cl at 3.51 Å]", "Cu": "6 Cl (2 at 2.27, 2 at 2.28 and 2 at 2.94 Å)", "Cl1": "1 Cu at 2.28 Å and 1 Ag at 2.43 Å (Cu–Cl–Ag 94°)", "Cl2": "1 Cu at 2.27 Å and 2 Ag at 2.46 and 3.02 Å", "Cl3": "2 Ag at 2.41 and 2.44 Å (146° apart) and 1 Cu at 2.94 Å"}, "shortest_distances_of_other_pairs_Å": {"Ag–Cu": 3.44, "Ag–Ag": 3.96}, "lowest_mixture_of_other_formulas": [{"formula": "Ag3Cl5", "space_group": "C2/m", "share_of_atoms": 0.593, "formation_energy_eV_per_atom": -0.551, "structure_is_by_analogy": true}, {"formula": "CuCl2", "space_group": "C2/m", "share_of_atoms": 0.333, "formation_energy_eV_per_atom": -0.754, "structure_is_from": "the Materials Project"}, {"formula": "Cl2", "share_of_atoms": 0.074}], "energy_above_that_mixture_meV_per_atom": 1}, "structure": {"cell": {"a": 6.096, "b": 6.489, "c": 11.321, "beta": 115.47}, "sites": [["Ag", "4e", 0.3261, 0.1399, 0.8292], ["Cu", "2a", 0, 0, 0], ["Cl", "4e", 0.0952, 0.1956, 0.4329], ["Cl", "4e", 0.2227, 0.6754, 0.4153], ["Cl", "4e", 0.4206, 0.0378, 0.2563]], "relaxed_in": "r²SCAN+U+rVV10 (U = 3 eV on Cu)", "before_relaxation": {"source": "a calculated one from the Alexandria database", "space_group": "P2_1/c", "cell": {"a": 6.484, "b": 6.719, "c": 11.861, "beta": 107.29}, "sites": [["Ag", "4e", 0.3486, 0.135, 0.8361], ["Cu", "2a", 0, 0, 0], ["Cl", "4e", 0.0929, 0.2133, 0.4293], ["Cl", "4e", 0.2339, 0.6676, 0.4272], ["Cl", "4e", 0.4145, 0.0456, 0.2557]]}}, "notes_on_the_results": {"notes": ["DFT reaches this structure both by itself and after a learned potential has taken the relaxation's first steps. No distortion of lower symmetry was looked for, except any that an order of spins or orbitals brings, so the crystal may be unstable against one.", "The states at the Fermi level are averaged over about 0.1 eV. Its bands overlap so little that this average may be what gives it most of them, so they and the Sommerfeld coefficient are only rough.", "Through its 5 Cl, Ag shares edges with 1 Ag and 2 Cu, and corners with 2 Ag (Ag–Cl–Ag 146°) and 1 Cu. Through its 6 Cl, Cu shares edges with 4 Ag, and corners with 2 Ag.", "The strongest bonds, judged by their lengths, form layers, and the shortest contact between those is Cu–Cl at 2.94 Å.", "The magnetic order is undecided, since the lowest states are too close to rank with confidence.", "Occupations of the d shells' natural orbitals, out of 1 for each spin, with U = 3 eV on Cu: Cu, majority 1.00 × 3, 0.99 × 2 and minority 1.00 × 3, 0.99, 0.46.", "The electrons with a U may settle in several states, and this is the lowest that a search found in this cell.", "Any gap is under 0.05 eV, as the valence and conduction bands touch or nearly do.", "The crystal comes out as a metal with its U, which suits insulators: a U favours moments, and an order of charges or orbitals that would open a gap can be missed."]}, "run_times": {"relaxation_and_ground_state": ["The learned potential PET-MAD, first guess at the structure, which DFT may not use (18 atoms): 21 s on 4 vCPUs (AMD EPYC).", "r²SCAN+U+rVV10 single point, 27 runs: from 10 s (18 atoms, 24 k-points, spin-polarised) to 1.9 min (36 atoms, 36 k-points, spin-polarised, light settings) on 16 vCPUs (Intel Xeon), summing to 16 min.", "r²SCAN+U+rVV10 single point, 2 runs (18 atoms, 12 k-points, spin-polarised, light settings): 18 to 20 s each on 4 vCPUs (Intel Xeon).", "r²SCAN+U+rVV10 search for the lowest filling of the orbitals, 3 runs (18 atoms, spin-polarised, light settings): from 38 s to 3.6 min (both of those: 8 k-points) on 4 vCPUs (Intel Xeon), summing to 7.1 min.", "r²SCAN+U+rVV10 relaxation, 7 runs (spin-polarised): from 18 s (18 atoms, 24 k-points, 2 steps) to 4.8 min (36 atoms, 120 k-points, 3 steps) on 16 vCPUs (Intel Xeon), summing to 11 min.", "r²SCAN+U+rVV10 single point with band energies, 3 runs (18 atoms, 240 k-points, spin-polarised): from 51 s to 65 s (both of those: bands at 10 k-points) on 16 vCPUs (Intel Xeon), summing to 3.0 min.", "Together these used 8.5 vCPU-hours."]}}